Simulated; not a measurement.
{"formula": "Na4TeO5", "space_group": "P-1", "property": "quasiparticle band gap", "method": {"name": "G₀W₀ from r²SCAN, without phonons or spin–orbit coupling, but for the values that name the coupling", "program": "dft", "known_error": "In our tests on 25 oxides such as SnO₂, CaO and LaAlO₃, G₀W₀ from r²SCAN missed 12 measured band gaps by 0.4 eV on average, either way, and lay 0.3 above 13 edges of absorption."}, "notes": ["For the gap with spin–orbit coupling, each band edge is moved as the coupling moves it in r²SCAN.", "Excitons absorb light below this gap: by some tens of meV in a covalent semiconductor, by up to several tenths of an eV in an oxide, and by 1 to 4 eV where molecular ions or separate groups, such as NO₂⁻ or VO₄³⁻, hold them.", "The DFT code gives the quasiparticle levels, and our own scripts extrapolate them in plane waves and k-points and interpolate them onto a denser mesh of k-points.", "Coordinates of k are in the reciprocal axes of the conventional cell."], "values": {"band_gap_eV": 5.27, "gap_type": "indirect", "valence_top_at": "zone-boundary point k = (0.5, −0.5, 0)", "conduction_bottom_at": "Γ", "least_direct_gap_eV": 5.41, "least_direct_gap_at": "Γ", "numerical_error_eV": 0.08, "quasiparticle_weight_at_valence_top": 0.77, "quasiparticle_weight_at_conduction_bottom": 0.84, "gap_between_the_same_states_in_r²SCAN_eV": 2.91, "gap_between_the_same_states_with_bare_exchange_eV": 12.3, "band_gap_with_spin_orbit_eV": 5.27, "least_direct_gap_with_spin_orbit_eV": 5.42}, "structure": {"cell": {"a": 5.673, "b": 5.7, "c": 8.502, "alpha": 101.64, "beta": 108.89, "gamma": 102.53}, "sites": [["Na", "1a", 0, 0, 0], ["Na", "1g", 0, 0.5, 0.5], ["Na", "2i", 0.1878, 0.4825, 0.9009], ["Na", "2i", 0.1969, 0.0031, 0.4009], ["Na", "2i", 0.3833, 0.5038, 0.3035], ["Te", "2i", 0.4011, 0.9944, 0.7967], ["O", "2i", 0.0659, 0.7771, 0.7603], ["O", "2i", 0.2428, 0.2099, 0.6861], ["O", "2i", 0.2579, 0.7862, 0.1541], ["O", "2i", 0.4096, 0.7752, 0.5979], ["O", "2i", 0.4239, 0.1933, 0.0378]], "relaxed_in": "r²SCAN", "starting_structure": "a measured one from the Crystallography Open Database"}, "ground_state": {"method": "r²SCAN", "program": "dft", "energy_above_hull_meV_per_atom": 0, "band_gap_eV": 2.9, "band_gap_with_spin_orbit_eV": 2.9, "magnetic_order": "none"}, "notes_on_the_results": {"notes": ["On 32 k-points, with the screening and the empty bands cut off at 100 eV, G₀W₀'s gap is an unconverged 4.93 eV. Extrapolating the mesh, from 12 and 32 points, changes that by −0.01 eV. Extrapolating the basis, by runs with harder PAW files and cutoffs of up to 260 eV on a coarser mesh, and by a remainder that is fitted to higher cutoffs in small cells, changes it by +0.34 eV. The numerical error is about ±0.08 eV, mostly from the basis.", "Spin–orbit coupling changes r²SCAN's gap by under 0.02 eV."]}, "run_times": {"this_property": ["G₀W₀@r²SCAN quasiparticle energies with their ground state, 4 runs (20 atoms): from 14 s (4 k-points, 633 bands, 100 eV screening cutoff) to 62 s (4 k-points, 1,250 bands, 165 eV screening cutoff) on 4 vCPUs (AMD EPYC), summing to 2.5 min.", "G₀W₀@r²SCAN quasiparticle energies with their ground state, 2 runs (20 atoms): 39 s (32 k-points, 633 bands, 100 eV screening cutoff) and 74 s (4 k-points, 2,392 bands, 260 eV screening cutoff) on 16 vCPUs (AMD EPYC).", "r²SCAN single point with band energies, 2 runs (20 atoms, 48 k-points): 10 s (bands at 16 k-points) and 14 s (bands at 2 k-points) on 4 vCPUs.", "r²SCAN+SOC single point with band energies (20 atoms, 48 k-points, with a search for the band edges over many further k-points): 21 s on 16 vCPUs (AMD EPYC).", "Together these used 47 vCPU-minutes."]}}